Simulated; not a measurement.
{"film": "amorphous sp²-bonded BN", "guest": "Mn", "charge": "0", "method": "Plane-wave PAW DFT in our DFT code, at Γ, in fixed periodic cells with one added atom of the guest. Many starts were proposed by a learned potential, and r²SCAN found every structure here, with a cutoff of 330 eV, coarse grids and a held total spin. Energies are single points at those structures, with a free spin and the program's search for lower electronic states, in r²SCAN, r²SCAN+rVV10 and PBEsol at 570 eV, and in HSE06 and DD-PBE0 at 510 eV. (The cutoffs are smooth, and the program's warnings quote their upper ends, 10% higher.) Another method may prefer another site, spin or path than r²SCAN's. DD-PBE0 is PBE0 with 1/ε∞ of exact exchange, here 0.27. A full shell with a wide gap was tested for a magnetic state only in r²SCAN. There is no spin–orbit coupling, and no thermal or zero-point term. A cell's highest filled and lowest empty Kohn–Sham levels are given where they lie at the guest, shifted for its images, which can put them outside the gap.", "cells": "The film is modelled by 5 periodic cells, with no surface, which were chosen from 12 for a low energy and a wide gap. Each was built from chosen groups, with no dangling bond, by Wooten, Winer and Weaire's bond switching on our own rough springs, at a chosen 2.1 g/cm³, so its chemistry is assumed, and a deposited film has more defects. The learned potential PET-MAD-S 1.6 then relaxed each, with or without a brief anneal, and kept whichever of 20 or more local disturbances lowered it, and r²SCAN+rVV10 relaxed it to zero stress. This record uses 3 of them.", "check_against_measurements": "This film and charge haven't been checked. In the method's main check, which it missed, singly charged ions' barriers in SiO₂ and As₂Se₃ were about a quarter too low. Six looser comparisons were from 56% too low to 31% too high, and four disputed or doubtful measurements were missed by factors of 2 to 9.", "known_errors": "Cells' barriers scatter by a median 21% of their mean. A missed chain leaves a barrier too high, and a missed site too low. Searched twice as hard from another seed, 11 barriers under 2.8 eV moved by a mean of 7% (37% at worst). Higher ones are usually too high: 11 moved by a mean of 12% (39% at worst), mostly downwards. The RPA, at r²SCAN's structures, differed from 113 full shells' barriers by a mean of 4%, and VASP's r²SCAN from 14 barriers by 1%. In cells four times as large, 9 barriers at charge +1 moved by a mean of 1.4%, and 3 other saddles weren't found again. Real films have rarer and deeper traps, and other defects, than a few small cells do.", "film_alone": {"atoms_in_a_cell": {"B": 66, "N": 66}, "density_g_per_cm3": 2.14, "r²SCAN_permittivity_at_Γ_as_a_median_of_three_cells": {"static": 5.74, "optical": 3.69}, "gap_at_Γ_eV": {"r²SCAN": 2.53, "r²SCAN+rVV10": 2.5, "PBEsol": 1.99, "HSE06": 3.39, "DD-PBE0": 4.33}, "flaws_summed_over_these_cells": {"B with 4 bonds": 2}}, "definitions": "A cell's barrier is the highest top on the lowest chain of hops found that takes the guest from its lowest site to a site at least 10 Å away, and counts from the lowest site. The search, in r²SCAN, pulled the guest from the low sites in many directions, ran elastic bands between some of them, converged the saddles that mattered, and relaxed to both sides of each. The other methods were run only at the first site and r²SCAN's one or two highest tops, so they can miss their own highest. It's that atom's own barrier, with no field and no other defect. The charge is the whole cell's, and the barrier has no correction for its images. The film's strain energy is that of its atoms as they stand, with the guest taken away, over the untouched film. Its lasting change compares the last site with the first, each emptied and relaxed. Two of the film's atoms count as bonded up to 0.33 Å over their covalent radii's sum, unless both are Si, Ge, B or P and they share two or more N, O or C neighbours. A bond is listed as broken or made only if their distance also changes by over 0.5 Å, and a metal's contacts with metals, Si or Ge aren't listed.", "this_charge's_mean_energy_over_the_stablest_at_mid-gap_eV": {"r²SCAN": 0.0, "HSE06": 0.0}, "mean_barrier_eV": {"r²SCAN": 2.32, "r²SCAN+rVV10": 2.35, "PBEsol": 2.45, "HSE06": 2.38, "DD-PBE0": 2.39}, "methods_spread_percent_of_r²SCAN's": 6, "methods_agree_on_the_cells'_order": false, "rates": {"about": "log₁₀ of the rate a second of such a move, from each method's mean barrier, with an assumed prefactor of 10¹³ a second, no field, and the film and the charge unchanged. An error of 0.2 eV is 1.5 powers of ten at 400 °C.", "100 °C": {"r²SCAN": -18.3, "r²SCAN+rVV10": -18.7, "PBEsol": -20.1, "HSE06": -19.1, "DD-PBE0": -19.3, "r²SCAN's_slowest_and_fastest_cells": [-22.5, -15.2]}, "400 °C": {"r²SCAN": -4.4, "r²SCAN+rVV10": -4.6, "PBEsol": -5.3, "HSE06": -4.8, "DD-PBE0": -4.9, "r²SCAN's_slowest_and_fastest_cells": [-6.7, -2.6]}}, "by_cell": {"cell 1": {"search": "5 paths that a learned potential proposed, 523 pulls (99 of them drawing together atoms of the film that had lost a bond) and 19 bands met 176 sites and 57 converged saddles, in 30,800 force calls, of which the last 4,270 gained little or nothing.", "barrier_eV": {"r²SCAN": 2.25, "r²SCAN+rVV10": 2.31, "PBEsol": 2.22, "HSE06": 2.21, "DD-PBE0": 2.23}, "r²SCAN": {"lowest_site": {"film's_bonds_changed": {"broken": {"B–N": 1}, "made": {"B–N": 2}}, "neighbours_Å": "N 2.15, B 2.16, N 2.17", "guest's_Bader_charge_e": 0.96, "cell's_moment_μB": 5.0, "guest's_Hirshfeld_moment_μB": 4.62, "highest_filled_level": {"over_the_film's_valence_edge_eV": 0.61, "share_on_the_guest": 0.4}, "film's_strain_energy_eV": 1.57, "atoms_within_3.6_Å_of_the_guest_xyz": "N 2.06 0.22 0.59; B -0.86 -1.97 0.13; N 0.99 -1.05 -1.62; B 2.23 -0.95 -0.61; B 0.92 -0.24 -2.84; B -1.81 -1.26 2.10; N -0.21 -2.95 -0.73; B 0.69 -2.45 -1.71; B 2.64 -0.81 1.37; N 2.38 -1.98 0.62; N -1.66 -2.44 1.20; B 2.80 1.49 0.55; N -0.80 -0.96 3.10; B -2.43 1.13 2.03; N -2.81 -0.26 1.87; N 1.72 0.97 -2.77; B 2.80 0.85 -1.77; N -1.36 1.52 2.94; N 2.90 1.95 -0.84"}, "highest_top": {"distance_from_the_lowest_site_Å": 8.7, "film's_bonds_changed_since_then": {"broken": {"B–N": 6}, "made": {"B–N": 5, "B–B": 1}}, "neighbours_Å": "N 1.98, B 2.25, N 2.32, B 2.72", "guest's_Bader_charge_e": 1.34, "cell's_moment_μB": 5.0, "guest's_Hirshfeld_moment_μB": 4.55, "lowest_empty_level": {"over_the_film's_valence_edge_eV": 1.44, "share_on_the_guest": 0.68}, "film's_strain_energy_eV": 3.86, "atoms_within_3.6_Å_of_the_guest_xyz": "N 0.88 0.11 -1.77; B -2.09 -0.81 -0.23; N -1.20 -1.85 -0.72; N -2.27 -0.45 1.19; B 2.17 -0.39 -1.38; N -2.42 0.23 -1.17; B 0.18 -0.77 -2.59; B -2.01 0.97 1.55; N 2.25 -1.85 -1.05; N -2.32 1.98 0.55; B -2.69 1.58 -0.76; B 1.09 -2.70 -1.37; N -1.32 1.33 2.74; N -1.13 -0.77 -3.04; B -2.14 0.11 -2.57; B -1.23 -2.10 -2.37; B -1.01 -3.27 -0.41; N 3.16 0.66 -1.24"}, "hops": [{"top_eV": 1.46, "neighbours_at_the_top_Å": "N 2.16, N 2.21, N 2.65, B 2.73", "next_site_eV": 0.91, "neighbours_there_Å": "B 2.18, N 2.21, N 2.23, N 2.23, N 2.27, N 2.38", "guest_moves_Å": 6.4, "film's_largest_move_Å": 0.4, "lesser_sites_passed": 3}, {"top_eV": 2.16, "top_is": "the highest point of a pull or a band, as no saddle converged", "neighbours_at_the_top_Å": "N 2.04, N 2.21, N 2.23, N 2.23, B 2.37, B 2.49, N 2.54", "next_site_eV": 0.72, "neighbours_there_Å": "N 2.12, N 2.17, B 2.26, N 2.26, N 2.38, B 2.45, N 2.69, B 2.76", "guest_moves_Å": 0.5, "film's_largest_move_Å": 1.6}, {"top_eV": 1.31, "neighbours_at_the_top_Å": "N 2.15, N 2.20, N 2.23, B 2.27, N 2.36, B 2.45, B 2.79", "next_site_eV": 0.08, "neighbours_there_Å": "N 2.16, N 2.19, N 2.26, B 2.28, N 2.30, B 2.44, N 2.63, B 2.75", "guest_moves_Å": 0.1, "film's_largest_move_Å": 1.4, "lesser_sites_passed": 2}, {"top_eV": 0.95, "neighbours_at_the_top_Å": "N 2.04, N 2.06, N 2.56", "next_site_eV": 0.53, "neighbours_there_Å": "N 2.06, N 2.07, N 2.08", "guest_moves_Å": 1.7, "film's_largest_move_Å": 0.7}, {"top_eV": 1.4, "neighbours_at_the_top_Å": "N 2.01, N 2.29, B 2.35, N 2.39, N 2.54, N 2.58", "next_site_eV": 0.91, "neighbours_there_Å": "N 2.03, N 2.06, N 2.28, B 2.34, N 2.69", "guest_moves_Å": 3.4, "film's_largest_move_Å": 0.6, "lesser_sites_passed": 1}, {"top_eV": 2.25, "neighbours_at_the_top_Å": "N 1.98, B 2.25, N 2.32, B 2.72", "next_site_eV": 0.24, "neighbours_there_Å": "N 2.14, N 2.20, N 2.22, N 2.27, B 2.41, N 2.61, N 2.63", "guest_moves_Å": 8.3, "film's_largest_move_Å": 1.0, "lesser_sites_passed": 5}], "film's_bonds_changed_at_the_end": {"broken": {"B–N": 8}, "made": {"B–N": 5}}, "lasting_change_in_the_film_eV": 0.16}}, "cell 2": {"search": "9 paths that a learned potential proposed, 142 pulls (13 of them drawing together atoms of the film that had lost a bond) and 6 bands met 100 sites and 32 converged saddles, in 12,381 force calls, of which the last 3,856 gained little or nothing.", "barrier_eV": {"r²SCAN": 2.63, "r²SCAN+rVV10": 2.64, "PBEsol": 2.51, "HSE06": 2.69, "DD-PBE0": 2.73}, "r²SCAN": {"lowest_site": {"film's_bonds_changed": {"broken": {"B–N": 3}, "made": {"B–B": 1, "B–N": 4}}, "neighbours_Å": "N 2.11, N 2.21, N 2.29, N 2.31", "guest's_Bader_charge_e": 1.37, "cell's_moment_μB": 5.0, "guest's_Hirshfeld_moment_μB": 4.52, "lowest_empty_level": {"over_the_film's_valence_edge_eV": 2.22, "share_on_the_guest": 0.48}, "film's_strain_energy_eV": 0.24, "atoms_within_3.6_Å_of_the_guest_xyz": "N -2.10 0.01 0.18; N 0.77 -1.19 1.69; N -0.79 -1.47 -1.56; N -0.90 2.06 -0.53; B -2.22 1.34 -0.49; B -2.26 -0.98 -1.03; B -0.04 -2.52 -0.87; B -0.25 2.73 0.68; B 2.60 0.35 -1.45; B -0.03 -0.88 2.87; B -2.55 0.05 1.62; N 2.75 1.26 -0.32; N -0.30 -3.05 0.48; B -0.25 -1.13 -2.95; B 1.95 2.44 -0.56; B 2.23 -1.28 1.92; B 0.45 -2.74 1.62; N 2.78 -1.06 -1.36; N -1.51 -0.76 2.82; N 1.15 3.05 0.51; B 1.82 -1.83 -2.10; N -2.24 1.41 2.34; N 2.14 0.82 -2.69; N 1.17 -2.99 -1.49"}, "highest_top": {"distance_from_the_lowest_site_Å": 5.8, "film's_bonds_changed_since_then": {"made": {"B–N": 1}}, "neighbours_Å": "N 2.11, B 2.18, N 2.19, B 2.23, B 2.36, N 2.37", "guest's_Bader_charge_e": 1.33, "cell's_moment_μB": 5.0, "guest's_Hirshfeld_moment_μB": 4.35, "lowest_empty_level": {"over_the_film's_valence_edge_eV": 1.01, "share_on_the_guest": 0.56}, "film's_strain_energy_eV": 1.03, "atoms_within_3.6_Å_of_the_guest_xyz": "N 0.29 -1.08 -1.79; B -0.79 0.12 2.03; N 0.15 1.28 1.78; B 0.95 0.33 -1.99; B -1.07 -1.59 -1.38; N -2.13 -0.62 -0.82; N -0.06 -1.12 2.13; N -2.14 0.21 1.61; N 2.36 0.50 -1.50; N 0.12 1.20 -2.62; B 1.64 1.31 2.02; B -0.49 2.54 1.37; B -2.83 -0.74 0.62; B -0.51 -2.50 1.93; B 1.10 -0.71 3.01; N 2.25 0.05 2.42; N 0.20 -3.32 0.97; N -1.07 -3.04 -1.27; B -2.98 0.18 -1.82; B 1.07 -1.74 -2.91; B 3.07 1.61 -0.90; N 0.23 3.53 0.62"}, "hops": [{"top_eV": 2.58, "neighbours_at_the_top_Å": "B 2.26, N 2.28, N 2.43, B 2.52, B 2.60, N 2.64, N 2.65", "next_site_eV": 1.0, "neighbours_there_Å": "N 2.22, N 2.24, N 2.33, N 2.42, N 2.59", "guest_moves_Å": 4.9, "film's_largest_move_Å": 0.4}, {"top_eV": 2.63, "neighbours_at_the_top_Å": "N 2.11, B 2.18, N 2.19, B 2.23, B 2.36, N 2.37", "next_site_eV": 1.02, "neighbours_there_Å": "N 2.08, N 2.23, N 2.30, B 2.38, N 2.39", "guest_moves_Å": 4.3, "film's_largest_move_Å": 0.4}, {"top_eV": 1.66, "neighbours_at_the_top_Å": "B 2.26, N 2.27, N 2.34, N 2.35", "next_site_eV": 1.02, "neighbours_there_Å": "N 2.19, N 2.22, N 2.25, N 2.32, N 2.36, B 2.37, B 2.38", "guest_moves_Å": 3.6, "film's_largest_move_Å": 0.4}, {"top_eV": 1.28, "neighbours_at_the_top_Å": "N 2.04, N 2.08, N 2.09, B 2.30, N 2.49", "next_site_eV": 0.0, "neighbours_there_Å": "N 2.11, N 2.21, N 2.29, N 2.31", "guest_moves_Å": 3.2, "film's_largest_move_Å": 0.5}], "film's_bonds_changed_at_the_end": "none", "lasting_change_in_the_film_eV": 0.0}}, "cell 3": {"search": "398 pulls and 19 bands met 139 sites and 21 converged saddles, in 18,106 force calls, of which the last 2,617 gained little or nothing.", "barrier_eV": {"r²SCAN": 2.09, "r²SCAN+rVV10": 2.1, "PBEsol": 2.61, "HSE06": 2.23, "DD-PBE0": 2.22}, "r²SCAN": {"lowest_site": {"film's_bonds_changed": {"broken": {"B–N": 4}, "made": {"B–N": 6}}, "neighbours_Å": "N 2.05, N 2.12, N 2.15, B 2.17, N 2.20, B 2.28", "guest's_Bader_charge_e": 1.06, "cell's_moment_μB": 3.0, "guest's_Hirshfeld_moment_μB": 3.4, "highest_filled_level": {"over_the_film's_valence_edge_eV": 0.65, "share_on_the_guest": 0.3}, "film's_strain_energy_eV": -2.4, "atoms_within_3.6_Å_of_the_guest_xyz": "N -1.36 -1.21 0.95; N 0.48 -0.13 -2.07; N 1.83 0.46 1.04; B 1.17 -0.69 1.70; N -1.17 1.87 -0.10; B -1.84 0.90 -0.99; B -0.92 -0.47 -2.23; B 0.12 2.45 -0.37; B -0.56 -2.43 0.58; B 1.73 -0.84 -1.90; N 0.08 -0.27 2.70; B -1.17 -0.89 2.40; N 0.84 2.31 -1.56; B 0.17 1.40 -2.55; B -2.74 -0.89 0.48; B 2.95 -0.15 0.31; N -0.75 -2.76 -0.81; N -1.49 1.01 -2.46; N -3.02 0.13 -0.44; N 2.87 -0.22 -1.14; B 2.33 1.42 2.03; N 2.01 -1.79 2.22; B -2.00 -2.54 -1.55; N -1.78 -1.63 -2.66"}, "highest_top": {"distance_from_the_lowest_site_Å": 6.2, "film's_bonds_changed_since_then": {"broken": {"B–N": 1}}, "neighbours_Å": "B 2.03, N 2.14, B 2.16, N 2.24, N 2.66", "guest's_Bader_charge_e": 0.91, "cell's_moment_μB": 3.0, "guest's_Hirshfeld_moment_μB": 3.37, "highest_filled_level": {"over_the_film's_valence_edge_eV": 1.19, "share_on_the_guest": 0.53}, "lowest_empty_level": {"over_the_film's_valence_edge_eV": 2.05, "share_on_the_guest": 0.31}, "film's_strain_energy_eV": -0.88, "atoms_within_3.6_Å_of_the_guest_xyz": "B 0.10 -1.87 0.78; N 0.55 2.07 0.01; B -0.88 1.95 0.30; N -1.29 -1.16 -1.41; N -1.34 -2.02 0.99; N 0.48 -0.19 2.61; B -2.00 -1.86 -0.26; N -1.83 1.91 -0.84; B -0.28 -1.57 -2.42; B 1.41 2.31 1.19; B 0.96 2.47 -1.37; N 1.14 -2.83 0.71; B -2.93 1.03 -0.46; B 2.19 -2.26 -0.16; N -1.47 2.42 1.54; B 0.26 1.17 3.09; N 2.02 -2.10 -1.60; B -2.41 -0.47 -2.25; N 0.02 -0.43 -3.32; N -0.03 2.55 -2.41; N 0.92 2.30 2.53; B -1.42 2.44 -2.14; N -3.31 0.84 0.96"}, "hops": [{"top_eV": 1.64, "top_is": "the highest point of a pull or a band, as no saddle converged", "neighbours_at_the_top_Å": "N 2.00, B 2.04, N 2.12, N 2.13, N 2.24", "next_site_eV": 1.07, "neighbours_there_Å": "N 2.04, N 2.22, N 2.29, B 2.30, B 2.31, B 2.32, N 2.50", "guest_moves_Å": 2.9, "film's_largest_move_Å": 0.3}, {"top_eV": 1.68, "neighbours_at_the_top_Å": "N 2.04, B 2.08, N 2.24, N 2.35, B 2.72", "next_site_eV": 1.03, "neighbours_there_Å": "N 2.09, B 2.14, N 2.20, B 2.25, N 2.36, N 2.48, N 2.50", "guest_moves_Å": 1.9, "film's_largest_move_Å": 0.3, "lesser_sites_passed": 1}, {"top_eV": 1.84, "neighbours_at_the_top_Å": "B 2.01, B 2.10, N 2.19, N 2.30", "next_site_eV": 1.14, "neighbours_there_Å": "N 2.06, N 2.07, B 2.10, B 2.22", "guest_moves_Å": 4.6, "film's_largest_move_Å": 0.2, "lesser_sites_passed": 5}, {"top_eV": 2.09, "neighbours_at_the_top_Å": "B 2.03, N 2.14, B 2.16, N 2.24, N 2.66", "next_site_eV": 0.57, "neighbours_there_Å": "N 1.83, B 1.92, N 2.08, B 2.18, N 2.23", "guest_moves_Å": 2.5, "film's_largest_move_Å": 1.1}, {"top_eV": 1.99, "neighbours_at_the_top_Å": "B 1.96, N 2.09, B 2.10, N 2.13, N 2.58", "next_site_eV": 0.54, "neighbours_there_Å": "N 2.03, B 2.05, N 2.06, N 2.10, B 2.40", "guest_moves_Å": 1.8, "film's_largest_move_Å": 0.9, "lesser_sites_passed": 1}, {"top_eV": 1.41, "top_is": "the highest point of a pull or a band, as no saddle converged", "neighbours_at_the_top_Å": "N 2.01, N 2.13, N 2.16, B 2.29, B 2.36, N 2.44", "next_site_eV": 0.77, "neighbours_there_Å": "N 2.03, N 2.08, N 2.17, B 2.18, B 2.28, N 2.53", "guest_moves_Å": 1.3, "film's_largest_move_Å": 0.9, "lesser_sites_passed": 2}], "film's_bonds_changed_at_the_end": "none", "lasting_change_in_the_film_eV": 0.0}}}, "doubts": ["Some of these results are doubtful; see the notes after them."], "notes_on_the_results": {"doubts": ["At the lowest site in cell 1, the guest binds to or undoes a flaw of the cell's own (B with 4 bonds), which may hold some of the charge, and may be rarer in a real film."]}, "run_times": ["further relaxations at one charge, in r²SCAN at the searches' cutoff, in our DFT code, 3 runs (133 atoms): 146 to 172 s each on one H100.", "a stretch of the search for hops, in r²SCAN at the searches' cutoff, in our DFT code, 6 runs (133 atoms): 540 to 3,196 s each on one H100.", "searches for saddles and their ends with a learned potential, and not DFT, 4 runs (133 atoms): 434 to 507 s each on one shared H100.", "saddles from proposed paths, in r²SCAN at the searches' cutoff, in our DFT code, 2 runs (133 atoms): 362 to 515 s each on one H100.", "bands that could complete a lower chain, in r²SCAN at the searches' cutoff, in our DFT code, 2 runs (133 atoms): 46 to 71 s each on one H100.", "single points in r²SCAN, with the search for lower states, in our DFT code, 13 runs (132 to 133 atoms): 68 to 694 s each on 8 vCPUs (AMD EPYC 9755).", "single points in r²SCAN, then r²SCAN+rVV10, then PBEsol, with the search for lower states, in our DFT code, 9 runs (133 atoms): 160 to 298 s each on 8 vCPUs (AMD EPYC 9755).", "single points in HSE06, then DD-PBE0, with the search for lower states, in our DFT code, 9 runs (133 atoms): 25 to 38 s each on one H100.", "relaxations of the film with the guest taken out, in r²SCAN at the searches' cutoff, in our DFT code, 4 runs (132 atoms): 201 to 577 s each on 4 vCPUs (AMD EPYC 9755)."]}